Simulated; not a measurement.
{"formula": "Sr2Ti6O11N2", "space_group": "Cm", "property": "effective masses", "method": {"name": "r²SCAN without spin–orbit coupling or phonons, as the bare bands' conductivity masses, averaged over each edge's carriers at 300 K", "program": "The DFT code and BoltzTraP2 26.3.1", "known_error": "We have no test on bands as narrow as its holes', whose masses depend strongly on the functional, and whose real carriers often hop as small polarons, while in our tests the electrons' masses of 12 semiconductors were 8% off HSE06's."}, "notes": ["A carrier's mass is the harmonic mean over directions.", "The distance to the next band is the least at one k-point, among the states within 0.1 eV of the edge.", "A density-of-states mass gives the effective density of states at 300 K, and can lie under the conductivity mass where a band isn't parabolic.", "Values are capped at 50 mₑ. A heavier mass is only rough, and the interpolation's noise can make it far too light.", "The remaining notes are on the crystal's structure and ground state.", "The gap in r²SCAN is typically 20 to 30% too narrow, by our tests."], "caution": "The crystal's structure or ground state is in some doubt; see the notes after the results.", "values": {"electron_mass_mₑ": 2.3, "electron_masses_by_direction_mₑ": {"along b": 0.93, "along a": 5.1, "normal to the ab plane": "over 50"}, "electron_density_of_states_mass_mₑ": 3.8, "effective_density_of_conduction_states_at_300_K_per_cm3": 1.8e+20, "conduction_bottom_at": "Γ", "distance_to_the_next_conduction_band_eV": 0.21, "hole_mass_mₑ": 10, "hole_masses_by_direction_mₑ": {"along b": 3.8, "at 25° from the normal to the ab plane": 48, "at 4° from [10−1]": "over 50"}, "hole_density_of_states_mass_mₑ": 8.4, "effective_density_of_valence_states_at_300_K_per_cm3": 6.1e+20, "valence_top_at": "Γ", "distance_to_the_next_valence_band_eV": 0.36}, "structure": {"cell": {"a": 14.854, "b": 3.848, "c": 9.23, "beta": 99.22}, "sites": [["Sr", "2a", 0, 0, 0], ["Sr", "2a", 0.0907, 0, 0.5389], ["Ti", "2a", 0.3032, 0, 0.9863], ["Ti", "2a", 0.3841, 0, 0.3098], ["Ti", "2a", 0.4256, 0, 0.6696], ["Ti", "2a", 0.6668, 0, 0.8524], ["Ti", "2a", 0.7202, 0, 0.1931], ["Ti", "2a", 0.7804, 0, 0.521], ["O", "2a", 0.3052, 0, 0.5201], ["O", "2a", 0.3957, 0, 0.8561], ["O", "2a", 0.4357, 0, 0.1494], ["O", "2a", 0.479, 0, 0.4711], ["O", "2a", 0.5484, 0, 0.749], ["O", "2a", 0.619, 0, 0.0438], ["O", "2a", 0.6752, 0, 0.3689], ["O", "2a", 0.7074, 0, 0.6548], ["O", "2a", 0.7969, 0, -0.0051], ["O", "2a", 0.8509, 0, 0.3321], ["O", "2a", 0.9069, 0, 0.6442], ["N", "2a", 0.1901, 0, 0.8611], ["N", "2a", 0.256, 0, 0.1792]], "relaxed_in": "r²SCAN", "starting_structure": "a calculated one from the Materials Project"}, "ground_state": {"method": "r²SCAN", "program": "dft", "energy_above_hull_meV_per_atom": 38, "magnetic_order": "none"}, "notes_on_the_results": {"notes": ["Electrons, whose edge lies at Γ: 0.93 mₑ along b, 5.10 along a and 95 normal to the ab plane, with a harmonic mean of 2.34. Their density-of-states mass, with all bands and valleys, is 3.77 mₑ. At the edge's own wavevector, the next band lies 0.29 eV higher. Among the states within 0.1 eV of the edge, that vertical distance falls to about 0.21 eV.", "Holes, whose edge lies at Γ: 3.83 mₑ along b, 48.5 at 25° from the normal to the ab plane and 170 at 4° from [10−1], with a harmonic mean of 10.4. Their density-of-states mass, with all bands and valleys, is 8.43 mₑ. At the edge's own wavevector, the next band lies 0.60 eV lower. Among the states within 0.1 eV of the edge, that vertical distance falls to about 0.36 eV.", "The remaining notes are on the crystal's structure and ground state.", "Learned potentials relaxed some other structures of this formula and put them higher, and DFT didn't calculate them, so one may still be lower."]}, "run_times": {"this_property": ["r²SCAN single point with band energies, 5 runs (21 atoms, 48 k-points): from 19 s (bands at 69 k-points) to 63 s (bands at 320 k-points) on 16 vCPUs (AMD EPYC), summing to 3.4 min.", "BoltzTraP2, band interpolation and Boltzmann transport (21 atoms, 5 bands, 570 irreducible k-points): 6 s on 4 vCPUs (AMD EPYC).", "Together these used 54 vCPU-minutes."]}}